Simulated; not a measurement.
{"formula": "Bi2PdZrO6", "space_group": "C2", "property": "point defect", "of": {"defect": "Pb on Bi's site"}, "method": {"name": "HSE06 supercell at one k-point, with the atoms held where r²SCAN left them after a search in PBEsol, and corrected for its size", "program": "VASP 6.6.1, with our DFT code for the band gap and the permittivities, and pydefect 0.10.1 for the correction"}, "notes": ["Charges from +1 to −1 were calculated, in a supercell of 60 atoms whose images lie 10.0 Å apart. There, at one mean-value k-point, away from Γ, VASP relaxed eight defect structures with PBEsol, and then, with r²SCAN, the best at each charge that the defect held. A relaxation stops, often at its first step in the second functional, once it is predicted to gain under 4 meV more in the first or 8 meV in the second, and that gain is counted. One that runs out of steps may have up to 50 meV left. The size correction (after Kumagai and Oba) uses a static permittivity of 28 to 106 by axis.", "Spin–orbit coupling is left out, and could move a level in the 6p shell of Pb by half an eV or more, though hardly one in its 6s shell.", "Only the nearest neighbours are listed, so longer bonds may be left out.", "In such a compound of Bi and Pd, HSE06's gap may be too wide as well as too narrow, and the levels' depths err with it.", "The remaining notes are on the crystal's structure and ground state.", "In our tests on compounds of Rh, Ir, Pd, Pt or Au with oxygen or a halogen, the gap in r²SCAN was typically 30 to 50% narrower than HSE06's, which may itself be too wide."], "caution": "Some of these results are doubtful; see the notes after them.", "structure": {"cell": {"a": 10.788, "b": 5.558, "c": 5.013, "beta": 109.64}, "sites": [["Bi", "4c", 0.2418, 0, 0.7317], ["Pd", "2a", 0, 0.9525, 0], ["Zr", "2b", 0, 0.4407, 0.5], ["O", "4c", 0.0864, 0.6979, 0.3004], ["O", "4c", 0.0894, 0.1953, 0.3003], ["O", "4c", 0.181, 0.3901, 0.813]], "relaxed_in": "r²SCAN", "starting_structure": "a calculated one from the Alexandria database"}, "values": {"host_band_gap_eV": 2.62, "stable_charges": null, "transition_levels": [{"charges": "0/-1", "above_valence_band_eV": null, "below_conduction_band_eV": null}]}, "ground_state": {"method": "r²SCAN", "program": "our DFT code", "energy_above_hull_meV_per_atom": 109, "magnetic_order": "none"}, "notes_on_the_results": {"notes": ["VASP then ran HSE06 on three of the defect's structures and on the perfect cell, with the atoms held. Those are the states that were stable in r²SCAN or might become so, and the hybrid hasn't tested any other charge. The valence-band top is the perfect cell's highest level, moved by r²SCAN's step from its k-point to the true top, and the gap of 2.6 eV is HSE06's by our DFT code. These values leave out spin–orbit coupling, which narrows the ground state's gap by 0.09 eV.", "The study in r²SCAN has these doubts. A hole traps itself beside it by 0.32 eV, and in the perfect crystal by perhaps 0.19 eV, so the defect hardly binds it, and the energy and levels at a charge of 0 aren't counted. The hybrid ran only on its structures, so a level beside a charge of 0 isn't settled here either.", "As the Fermi level rises through the gap, the defect's charge seems to go from 0 to −1. (0/−1) isn't settled, and came out 0.31 eV above the valence-band top and 2.31 eV below the conduction-band bottom. No positive state was found to be stable in the gap (but no starting structure put a second hole into the first one's distortion).", "Counting from the valence-band top, the study from r²SCAN's energies, in the same gap, has (0/−1) at 0.32 eV. That study's energy at a charge of 0 isn't plain r²SCAN's, whose self-interaction tends to spread a carrier. The trapped hole's energy is taken from its orbital, as calculated in the same structure without that carrier. Not all of that study's levels are settled.", "At a charge of −1, it has 6 O at 2.35 to 2.81 Å, where Bi had 6 O at 2.21 to 2.81 Å. At a charge of 0, with one unpaired electron and 57% of the atoms' spin on two O, one Pd and one Pb, it has 6 O at 2.31 to 2.78 Å, where Bi had 6 O at 2.21 to 2.81 Å.", "With self-interaction taken out, the study in r²SCAN traps a hole 0.32 eV from the valence-band top, at a charge of 0. Methods can differ by half an eV or more on such a carrier, even on one structure."], "on_the_method": {"known_error": "Only two deep acceptors' levels were checked, which were 0.06 and 0.13 eV deeper than measured."}}, "run_times": {"this_property": ["Our DFT code, r²SCAN single point (10 atoms, 72 k-points): 8 s on 4 vCPUs (Intel Xeon).", "Our DFT code, HSE06 single point with band energies (10 atoms, 135 k-points, bands at 6 k-points): 1.9 min on 16 vCPUs (AMD EPYC).", "Our DFT code, r²SCAN single point with band energies (10 atoms, 135 k-points, bands at 4 k-points): 17 s on 4 vCPUs (Intel Xeon).", "Our DFT code, r²SCAN DFPT Γ-point phonons, permittivity and Born charges with their ground state (10 atoms, 120 k-points, further k-points of its own for the field's response): 79 s on 16 vCPUs (AMD EPYC).", "Our DFT code, r²SCAN DFPT Γ-point phonons with their ground state (10 atoms, 480 k-points): 2.1 min on 16 vCPUs (Intel Xeon).", "pydefect, finite-size charge corrections, 16 runs: 2 to 3 s each on 4 vCPUs (AMD EPYC), summing to 44 s.", "Its runs, timed or not, include those on the perfect crystal, and the semilocal search for the defect's structures."]}}